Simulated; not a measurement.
{"series": "A molecule parts over two of the surface's atoms (the proton's relay: H₂O; the surface: GaN(10-10), with one OH on each top Ga and one H on each top N; the atoms to which its halves are drawn: Ga and OH)", "what_changes": "the etchant", "about": "These values are gathered from the members' own records, and the series may have further members that aren't given here. A pair of members is compared in the methods that have both. The methods disagree on it if two put it in opposite orders, each by more than any stated margin, and it's otherwise too close to tell if one is within that margin. Signs are counted likewise. A percentage is null where the mean size is within the margin. Agreement between methods doesn't show that they're right.", "quantities": [{"quantity": "the barrier from the lowest earlier minimum on the surface to the saddle, in eV"}, {"quantity": "the largest rise on the whole way from the reactants to the products, any desorption included, in eV"}, {"quantity": "the saddle's energy from the gas, in eV", "methods_and_checks": ["Plane-wave PAW DFT on slabs in VASP 6.6.1, with no zero-point terms. A learned potential proposed the structures, r²SCAN+rVV10 converged them, and any other method is a single point on those. This sort of step hasn't been checked against measurements. Where 17 saddles from the same search were set against experiments, mostly for small molecules on silicon and metals, r²SCAN+rVV10's energy from the gas was off by 0.38 eV on average (70% of their mean size), and too low in 16. These checks, and any counts of repeated searches, are from calculations in our DFT code, another code. The quickest 26 of 28 steps that were searched afresh in both codes had the same sort of outcome, though in one a search found only a part of the path. Their r²SCAN+rVV10 barriers and other energies differed by a mean 0.018 eV (under 2%), and by at most 0.05 eV but for two reaction energies (0.13 and 0.28 eV), whose searches probably found different products. The other 2 weren't compared. RPBE has no dispersion term, so can put a state that dispersion binds, as it does a large adsorbed molecule, far too high. The methods' agreement is therefore also counted without it."], "agreement": {"margin": 0.03, "all methods but RPBE": {"on_each_pair's_order": {"agree": 0, "disagree": 1}}, "all methods": {"on_each_pair's_order": {"agree": 0, "disagree": 1}}, "HSE06-D3(BJ) against r²SCAN+rVV10": {"on_each_pair's_order": {"agree": 0, "disagree": 1}, "mean_difference": 0.15, "mean_absolute_difference_as_percent_of_the_mean_size": 13.6}, "rev-vdW-DF2 against r²SCAN+rVV10": {"on_each_pair's_order": {"agree": 1, "disagree": 0}, "mean_difference": 0.175, "mean_absolute_difference_as_percent_of_the_mean_size": 15.8}, "RPBE against r²SCAN+rVV10": {"on_each_pair's_order": {"agree": 1, "disagree": 0}, "mean_difference": 1.01, "mean_absolute_difference_as_percent_of_the_mean_size": 91.4}}}, {"quantity": "the adsorption energy, in eV"}, {"quantity": "the reaction energy, in eV", "methods_and_checks": ["Plane-wave PAW DFT on slabs in VASP 6.6.1, with no zero-point terms. A learned potential proposed the structures, r²SCAN+rVV10 converged them, and any other method is a single point on those. This sort of step hasn't been checked against measurements. Where 17 saddles from the same search were set against experiments, mostly for small molecules on silicon and metals, r²SCAN+rVV10's energy from the gas was off by 0.38 eV on average (70% of their mean size), and too low in 16. These checks, and any counts of repeated searches, are from calculations in our DFT code, another code. The quickest 26 of 28 steps that were searched afresh in both codes had the same sort of outcome, though in one a search found only a part of the path. Their r²SCAN+rVV10 barriers and other energies differed by a mean 0.018 eV (under 2%), and by at most 0.05 eV but for two reaction energies (0.13 and 0.28 eV), whose searches probably found different products. The other 2 weren't compared. RPBE has no dispersion term, so can put a state that dispersion binds, as it does a large adsorbed molecule, far too high. The methods' agreement is therefore also counted without it."], "agreement": {"margin": 0.03, "all methods but RPBE": {"on_each_pair's_order": {"agree": 1, "disagree": 0}}, "all methods": {"on_each_pair's_order": {"agree": 1, "disagree": 0}}, "HSE06-D3(BJ) against r²SCAN+rVV10": {"on_each_pair's_order": {"agree": 1, "disagree": 0}, "mean_difference": -0.015, "mean_absolute_difference_as_percent_of_the_mean_size": 15.7}, "rev-vdW-DF2 against r²SCAN+rVV10": {"on_each_pair's_order": {"agree": 1, "disagree": 0}, "mean_difference": 0.03, "mean_absolute_difference_as_percent_of_the_mean_size": 7.2}, "RPBE against r²SCAN+rVV10": {"on_each_pair's_order": {"agree": 1, "disagree": 0}, "mean_difference": 0.02, "mean_absolute_difference_as_percent_of_the_mean_size": 24.1}}}]}